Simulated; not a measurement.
{"formula": "Ba2PdPt3Zn4", "space_group": "P-4m2", "property": "electric field gradients and quadrupole couplings", "method": {"name": "r²SCAN", "program": "our DFT code", "known_error": "These runs use's own PAW data, which differ from the ground state's."}, "notes": ["The gradients are for atoms at rest. Vzz is the tensor's principal value of largest size. A coupling is the size of eQVzz/h, for the isotope's tabulated quadrupole moment Q (Stone, IAEA, INDC(NDS)-0833, 2021). A site's number counts its element's sites in the structure's order.", "Spin–orbit coupling is left out, which can move the gradients at and beside Pt. In our tests it moved some heavy elements' by next to nothing, and Bi's in Bi₂Se₃ by over half.", "At Ba, Pd, Zn1, Zn2 and Zn3, a coarser mesh of k-points may change the gradient by up to a quarter, or by 0.04 × 10²¹ V/m² where it is small."], "caution": "Some of these results are doubtful; see the notes after them.", "structure": {"cell": {"a": 4.456, "c": 10.412}, "sites": [["Ba", "2g", 0, 0.5, 0.2455], ["Pd", "1a", 0, 0, 0], ["Pt", "1b", 0.5, 0.5, 0], ["Pt", "2g", 0, 0.5, 0.6271], ["Zn", "1c", 0.5, 0.5, 0.5], ["Zn", "1d", 0, 0, 0.5], ["Zn", "2g", 0, 0.5, 0.8766]], "relaxed_in": "r²SCAN", "starting_structure": "a calculated one from the Alexandria database"}, "values": {"sites": {"Ba": {"Vzz_1e21_V_per_m2": 2.05, "asymmetry": 0.96, "isotope": "137Ba", "quadrupole_coupling_size_MHz": 11.7, "highest_NQR_line_MHz": 6.69}, "Pd": {"Vzz_1e21_V_per_m2": 10.9, "asymmetry": 0.0, "isotope": "105Pd", "quadrupole_coupling_size_MHz": 173, "highest_NQR_line_MHz": 52.0}, "Pt1": {"Vzz_1e21_V_per_m2": 21.0, "asymmetry": 0.0, "Vzz_axis": "along c"}, "Pt2": {"Vzz_1e21_V_per_m2": -14.4, "asymmetry": 0.07, "Vzz_axis": "along c (towards a neighbouring Zn)"}, "Zn1": {"Vzz_1e21_V_per_m2": 2.28, "asymmetry": 0.0, "isotope": "67Zn", "quadrupole_coupling_size_MHz": 6.73, "highest_NQR_line_MHz": 2.02}, "Zn2": {"Vzz_1e21_V_per_m2": 2.03, "asymmetry": 0.0, "isotope": "67Zn", "quadrupole_coupling_size_MHz": 6.0, "highest_NQR_line_MHz": 1.8}, "Zn3": {"Vzz_1e21_V_per_m2": -4.61, "asymmetry": 0.7, "isotope": "67Zn", "quadrupole_coupling_size_MHz": 13.6, "highest_NQR_line_MHz": 3.78}}}, "ground_state": {"method": "r²SCAN", "program": "our DFT code", "energy_above_hull_meV_per_atom": 19, "magnetic_order": "none"}, "notes_on_the_results": {"notes": ["By Löwdin's projections in our DFT code, Pt1's d orbitals hold 9.29 electrons, and dxy + dx²−y² − (dxz + dyz)/2 − dz² is −0.07, with z along the axis of Vzz; Pt2's d orbitals hold 9.35 electrons, and dxy + dx²−y² − (dxz + dyz)/2 − dz² is −0.01, with z along the axis of Vzz. These counts move charge from anions to cations, so they compare only between sites with like neighbours, and to about 0.03 electron. A positive imbalance makes Vzz more positive, but uneven p orbitals, which aren't counted, often outweigh it.", "The gradient at Pd, Pt1 and Pt2 is what is left of large parts that cancel. In our repeats of gradients over 0.3 × 10²¹ V/m² that passed our other checks, our DFT code's and VASP's sizes differed by over a quarter at 3 of 36 sites of Pd.", "We haven't compared a gradient at Pt1 and Pt2 with measurement, so the known error doesn't cover it.", "Where the asymmetry is near 1, Vzz's sign and axis say little."]}, "run_times": {"this_property": ["Our DFT code, r²SCAN single point with electric field gradients (10 atoms, 1,960 k-points): 2.7 min on 4 vCPUs (Intel Xeon).", "Our DFT code, r²SCAN single point with electric field gradients on a coarser k-mesh as a check (10 atoms, 968 k-points): 1.9 min on 4 vCPUs (Intel Xeon).", "Our DFT code, r²SCAN single point (10 atoms, 432 k-points): 55 s on 4 vCPUs (AMD EPYC).", "Together these used 22 vCPU-minutes."]}}